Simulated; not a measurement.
{"formula": "MnCO3", "space_group": "R-3c", "property": "relaxed structure and ground state", "method": {"name": "vdW-DF2", "program": "VASP 6.6.1", "in_general": "The crystal is relaxed with density functional theory in VASP, a plane-wave PAW code, using vdW-DF2, a nonlocal van der Waals functional, with spin. DFT starts from a learned potential's guess (PET-MAD or PET-OMat) where that lies near the starting structure, and from the starting structure too where the guess goes far. A few collinear magnetic orders are tried wherever a moment survives, and the relaxation keeps the starting symmetry unless such an order lowers it. All this is at 0 K, for perfectly ordered crystals, without zero-point energy, spin–orbit coupling or a Hubbard U. VASP gives the energies, forces and stresses, and our own optimiser moves the atoms and the cell, with the stress corrected for the finite cutoff.", "caveats": ["This functional's exchange is a GGA's, which makes a magnetic insulator's gap far too narrow, or closes it. In our test rev-vdW-DF2 gave NiCl₂ 1.0 eV, where HSE06 gave 4.2."]}, "notes": ["This functional's exchange is a GGA's, which makes a magnetic insulator's gap far too narrow, or closes it. In our test rev-vdW-DF2 gave NiCl₂ 1.0 eV, where HSE06 gave 4.2."], "structure": {"cell": {"a": 4.866, "c": 15.954}, "sites": [["Mn", "6b", 0, 0, 0], ["C", "6a", 0, 0, 0.25], ["O", "18e", 0.268, 0, 0.25]], "relaxed_in": "vdW-DF2", "starting_structure": "a measured one from the Crystallography Open Database", "before_relaxation": {"space_group": "R-3c", "cell": {"a": 4.773, "c": 15.642}, "sites": [["Mn", "6b", 0, 0, 0], ["C", "6a", 0, 0, 0.25], ["O", "18e", 0.2695, 0, 0.25]]}}, "values": {"volume_Å3_per_atom": 10.91, "density_g_per_cm3": 3.5, "formation_energy_eV_per_atom": -1.605, "band_gap_eV": 2.27, "least_direct_gap_eV": 2.31, "magnetic_order": "antiferromagnetic", "net_spin_moment_μB_per_formula_unit": 0.0, "largest_atomic_spin_moment_μB": 4.22}, "measured": ["Measured at an unlisted temperature: a = 4.773 Å and c = 15.642 Å (Maslen et al., Acta Crystallographica B, 1995; COD 2101387). The relaxed volume is 6.0% larger. In the measured cell, the relaxed fractional coordinates put every atom within 0.01 Å of its measured place."], "notes_on_the_results": {"notes": ["Relaxed MnCO₃: space group R-3c, 10 atoms in the primitive cell, 10.91 Å³ per atom, 3.50 g/cm³", "Neighbours: Mn has 6 O at 2.24 Å [MnO₆ octahedron]. C has 3 O at 1.30 Å. O has 1 C at 1.30 Å and 2 Mn at 2.24 Å. The shortest Mn–Mn distance is 3.87 Å.", "Formation energy: −1.605 eV per atom, from antiferromagnetic γ-Mn (space group I4/mmm, not its usual form), graphite (space group P6_3/mmc) and O₂ molecules.", "Magnetism: antiferromagnetic, with no net moment. Spins are opposed in all of the Mn–Mn pairs at 3.87 Å and in none at 4.87 Å. The spins form alternating (001) layers, 2.7 Å apart. The moments within atomic spheres, whose radii are about 0.4 of each atom's shortest bond and so grow with it, are Mn ±4.22 μB.", "This is the lowest state found from six collinear starts. On the structure relaxed from parallel spins, rougher runs with fewer k-points give the states these energies in meV per Mn, by the share of Mn–Mn pairs that are opposed: this order (all at 3.87 Å and none at 4.87 Å), −37; 2/3 at 3.87 Å and 2/3 at 4.87 Å, −27; half at 3.87 Å and 2/3 at 4.87 Å, −23; 1/3 at 3.87 Å and 2/3 at 4.87 Å, −22; parallel, 0. With the full k-points, and relaxed only where that promised a gain, this state lies 37 meV per Mn below parallel spins. This order promised next to none, so its structure is the one to which the parallel start relaxed. The list leaves out further states, from −20 up.", "Band gap (vdW-DF2): 2.27 eV, indirect, from the zone-boundary point k = (0.5, 0, 0.5) to the zone-boundary point k = (0, 0, 1.5). The least direct gap is 2.31 eV, at the zone-boundary point k = (0, 0, 1.5). Here k is in the reciprocal axes of the conventional cell."]}, "run_times": {"this_calculation": ["VASP, vdW-DF2 single point, 6 runs (10 atoms, spin-polarised): from 30 s (50 k-points, light settings) to 86 s (196 k-points) on 16 vCPUs, summing to 5.1 min.", "VASP, vdW-DF2 single point, 5 runs (20 atoms, spin-polarised, light settings): from 52 s (25 k-points) to 1.9 min (32 k-points) on 32 vCPUs, summing to 7.2 min.", "The learned potential PET-OMat, finite-difference Hessian to precondition DFT's relaxation (10 atoms): 12 s on 4 vCPUs (Intel Xeon).", "VASP, vdW-DF2 relaxation (10 atoms, 50 k-points, spin-polarised, 3 steps): 96 s on 16 vCPUs (Intel Xeon).", "VASP, vdW-DF2 single point with band energies (10 atoms, 196 k-points, bands at 191 k-points, spin-polarised): 3.1 min on 16 vCPUs (Intel Xeon).", "Together these used 6.5 vCPU-hours."]}}